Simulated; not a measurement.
{"material": "ZnO with Li on 8.33% of the cation sites and Y on 8.33% of the cation sites, stress-free", "wanted": "its permittivity, stiffness and piezoelectric constants", "series": ["ZnO with 4 Li on cation sites and 4 X on cation sites, in a cell of 48 formula units, stress-free: the element X changes", "ZnO with n Li on cation sites and n Y on cation sites, in a cell of 48 formula units, stress-free: the number n changes"], "method": "Plane-wave PAW DFT in our DFT code, at 0 K, in a neutral periodic cell of 48 formula units, Zn40Li4Y4O48, with a smooth cutoff centred at 570 eV (510 in HSE06). Structures were searched with the learned potential PET-MAD, and relaxed on the forces of r²SCAN+rVV10. The cations are in one fixed quasi-random arrangement. The cell's a and c are relaxed, and it keeps its hexagonal shape. Values in r²SCAN, PBEsol, LDA and HSE06 are each relaxed again in that functional, on its own lattice. Gaps are between the last filled and the first empty level on four k-points that include Γ, after a search for lower electronic states. Optical permittivities and Born charges are by perturbation theory, on k-points that our DFT code refines. The ions' harmonic response, the stiffness and the Berry phases are by finite differences on a shifted 2×2×2 k-mesh, and in HSE06 on those four points.", "definitions": "Permittivities are relative and at fixed strain, stiffnesses are at fixed field, and piezoelectric constants are the proper ones. All are those of one domain, with no part from moving walls, hopping defects or a change of phase. Axis 3 is c, from a cation to the anion that it bonds along c, and the tensors are averaged about it. d33f = e33/C33 and e31f = e31 − e33·C13/C33 are a clamped film's, kt² = e33²/(e33² + ε₀·ε33·C33), and the sound speed is the longitudinal one at open circuit. The effective polar frequency is that at which one vibration with all the Born charges' strength would give the ions' part of the permittivity. The shifts are means along axis 3, for a field or a strain along it, and linearity is tested only there. Coordinations are Hoppe's effective ones.", "known_errors": ["Mean errors of r²SCAN+rVV10 against measurements at room temperature, with marks that were set beforehand: undoped wurtzites' stiffness, 5% on 15 values (mark 10%); undoped wurtzites' piezoelectric constants, 17% on 6 values (mark 20%); undoped wurtzites' static permittivity, 8% on 5 values (mark 15%); d33 in wurtzite alloys other than AlScN, 57% on 4 values (mark 30%), which misses; their gain in d33, 37% on 6 changes with doping (mark 50%); wurtzites' optical permittivity, 12% on 11 values (mark 10%) and 37% on 5 changes with doping (mark 50%), which misses.", "For ZnO and its alloys alone, the sizes were off by these amounts: static permittivity +12 to +18% (2 values); constants e +9 to +43% (3 values); constants d +71 to +122% (2 values); stiffness −19 to +14% (5 values); optical permittivity +13 to +20% (7 values).", "Most alloys' measured values are films' or resonators', and laboratories differ by up to about half, so that error may not all be the method's. Strained films, GaN's piezoelectric constants and hosts other than AlN, GaN and ZnO weren't checked against measurements.", "Against denser k-meshes, in three alloys, the semilocal permittivities, stiffnesses and e33 moved by 0.2% at most, and the shears' e by under 2%.", "In 8 polar cells VASP, along our DFT code's patterns of shifts, differed on average by 12.6% in the ions' part of ε33, 1.2% in e33 and 0.3% in C33.", "In 12 nitride alloys, the standard deviation between two or three quasi-random arrangements was 0 to 8% in e33, 1 to 12% in d33f and 0 to 5% in ε33."], "phases": {"wurtzite": {"static_permittivity_33": {"r²SCAN+rVV10": 11.99, "r²SCAN": 12.5, "PBEsol": 12.71, "LDA": 11.83}, "static_permittivity_11": {"r²SCAN+rVV10": 9.12, "r²SCAN": 9.17, "PBEsol": 9.96, "LDA": 9.51}, "optical_permittivity_33": {"r²SCAN+rVV10": 4.16, "r²SCAN": 4.12, "PBEsol": 4.75, "LDA": 4.65}, "optical_permittivity_11": {"r²SCAN+rVV10": 4.14, "r²SCAN": 4.09, "PBEsol": 4.71, "LDA": 4.61}, "e33_C_per_m2": {"r²SCAN+rVV10": 1.69, "r²SCAN": 1.61, "PBEsol": 1.52, "LDA": 1.61}, "e31_C_per_m2": {"r²SCAN+rVV10": -0.77, "r²SCAN": -0.76, "PBEsol": -0.7, "LDA": -0.73}, "e15_C_per_m2": {"r²SCAN+rVV10": -0.55, "r²SCAN": -0.51, "PBEsol": -0.5, "LDA": -0.56}, "d33_pm_per_V": {"r²SCAN+rVV10": 25.2, "r²SCAN": 23.0, "PBEsol": 21.5, "LDA": 21.0}, "d31_pm_per_V": {"r²SCAN+rVV10": -11.6, "r²SCAN": -10.5, "PBEsol": -9.8, "LDA": -9.8}, "d15_pm_per_V": {"r²SCAN+rVV10": -16.6, "r²SCAN": -14.6, "PBEsol": -15.3, "LDA": -16.8}, "d33f_pm_per_V": {"r²SCAN+rVV10": 10.54, "r²SCAN": 10.15, "PBEsol": 9.81, "LDA": 9.27}, "e31f_C_per_m2": {"r²SCAN+rVV10": -1.84, "r²SCAN": -1.75, "PBEsol": -1.62, "LDA": -1.7}, "thickness_coupling_kt2_percent": {"r²SCAN+rVV10": 14.4, "r²SCAN": 12.9, "PBEsol": 11.7, "LDA": 12.4}, "C33_GPa": {"r²SCAN+rVV10": 161, "r²SCAN": 158, "PBEsol": 155, "LDA": 173}, "C11_GPa": {"r²SCAN+rVV10": 175, "r²SCAN": 176, "PBEsol": 172, "LDA": 184}, "C12_GPa": {"r²SCAN+rVV10": 112, "r²SCAN": 108, "PBEsol": 105, "LDA": 116}, "C13_GPa": {"r²SCAN+rVV10": 102, "r²SCAN": 97, "PBEsol": 93, "LDA": 104}, "C44_GPa": {"r²SCAN+rVV10": 33, "r²SCAN": 35, "PBEsol": 33, "LDA": 33}, "sound_speed_along_c_km_per_s": {"r²SCAN+rVV10": 5.87, "r²SCAN": 5.81, "PBEsol": 5.7, "LDA": 5.94}, "gap_eV": {"r²SCAN+rVV10": 1.46, "r²SCAN": 1.5, "PBEsol": 0.99, "LDA": 1.07}, "lattice_constants_A": {"r²SCAN+rVV10": [3.281, 5.142], "r²SCAN": [3.291, 5.166], "PBEsol": [3.282, 5.168], "LDA": [3.239, 5.105]}, "no_value": {"HSE06": "It had 1 of its 24 columns turn over. It ended with a mean buckling of 0.53 Å, 0 columns flat, and its atoms 0.10 Å rms sideways from their sites."}, "what_explains_them_in_r²SCAN+rVV10": {"c_over_a": 1.567, "mean_u": 0.3903, "least_and_most_buckling_of_a_column_A": [0.34, 0.63], "volume_per_cation_site_A3": 23.97, "density_g_per_cm3": 5.437, "by_element": {"Zn": {"coordination": 3.9, "bond_A": 1.969, "bader_charge_e": 1.28, "born_charge_11_33_e": [2.06, 2.1], "shift_against_O_pm_per_MV_per_cm": 0.46, "shift_against_O_pm_per_percent_of_strain": 1.52}, "Li": {"coordination": 3.9, "bond_A": 1.985, "bader_charge_e": 0.89, "born_charge_11_33_e": [1.04, 1.07], "shift_against_O_pm_per_MV_per_cm": 0.56, "shift_against_O_pm_per_percent_of_strain": 0.61}, "Y": {"coordination": 4.2, "bond_A": 2.149, "bader_charge_e": 2.15, "born_charge_11_33_e": [3.43, 3.61], "shift_against_O_pm_per_MV_per_cm": 0.72, "shift_against_O_pm_per_percent_of_strain": 2.21}, "O": {"coordination": 3.9, "bond_A": 1.985, "bader_charge_e": -1.32, "born_charge_11_33_e": [-2.09, -2.14]}}, "largest_shear_stress_that_the_held_shape_leaves_GPa": 0.3, "effective_polar_frequency_11_33_per_cm": [382, 312], "ions'_part_of_the_permittivity_33": {"linear": 7.83, "between fields of ±1 MV/cm": 8.02}, "with_the_ions_clamped": {"e33_C_per_m2": -0.58, "C33_GPa": 280}, "ions'_part_of_e33_C_per_m2": {"linear": 2.27, "between strains of ±0.5%": 2.28}}}}, "changes": {"from": "ZnO, stress-free", "the wurtzite phase's static permittivity along c": {"r²SCAN+rVV10": 2.47, "r²SCAN": 2.85, "PBEsol": 1.85, "LDA": 1.72, "methods_agree_on_the_sign": "yes"}, "the wurtzite phase's e33, in C/m²": {"r²SCAN+rVV10": 0.36, "r²SCAN": 0.35, "PBEsol": 0.27, "LDA": 0.29, "methods_agree_on_the_sign": "yes"}, "the wurtzite phase's d33 with its plane clamped, in pm/V": {"r²SCAN+rVV10": 4.59, "r²SCAN": 4.44, "PBEsol": 4.06, "LDA": 3.76, "methods_agree_on_the_sign": "yes"}, "the wurtzite phase's thickness coupling kt², in %": {"r²SCAN+rVV10": 5.8, "r²SCAN": 5.1, "PBEsol": 4.8, "LDA": 4.9, "methods_agree_on_the_sign": "yes"}, "the wurtzite phase's C33, in GPa": {"r²SCAN+rVV10": -62, "r²SCAN": -63, "PBEsol": -62, "LDA": -66, "methods_agree_on_the_sign": "yes"}}, "r²SCAN+rVV10_structure_of_the_wurtzite_phase": {"cell_A": [[9.843, 0.0, 0.0], [0.0, 11.366, 0.0], [0.0, 0.0, 10.283]], "fractional_positions": {"Zn": "0.9990 0.9997 0.9947; 0.1677 0.2450 0.9992; 0.0032 0.1594 0.2546; 0.1705 0.4065 0.2525; 0.9995 0.9956 0.5004; 0.1668 0.2387 0.5028; 0.0018 0.1638 0.7473; 0.1676 0.4127 0.7566; 0.0105 0.5072 0.9954; 0.1552 0.7612 0.9834; 0.9996 0.6783 0.2614; 0.1657 0.9294 0.2554; 0.9963 0.4983 0.5118; 0.1681 0.7596 0.5092; 0.0024 0.6682 0.7459; 0.1722 0.9198 0.7404; 0.3358 0.0026 0.9930; 0.5030 0.2434 0.9951; 0.3333 0.1675 0.2521; 0.5043 0.4010 0.2491; 0.5050 0.2385 0.5044; 0.3378 0.1657 0.7450; 0.3384 0.4911 0.9801; 0.4965 0.7613 0.9795; 0.4939 0.9344 0.2517; 0.4924 0.7621 0.5199; 0.4968 0.9229 0.7470; 0.8309 0.2338 0.9909; 0.6649 0.1527 0.2474; 0.6662 0.9961 0.4970; 0.8321 0.2458 0.5088; 0.6610 0.1648 0.7510; 0.8336 0.4134 0.7671; 0.6603 0.5005 0.9865; 0.8346 0.7580 0.9899; 0.8364 0.9261 0.2442; 0.6761 0.4937 0.5233; 0.8354 0.7534 0.5144; 0.6620 0.6671 0.7533; 0.8299 0.9216 0.7551", "Li": "0.3344 0.0027 0.4998; 0.5044 0.4098 0.7633; 0.3296 0.6684 0.7664; 0.6646 0.9985 0.9982", "Y": "0.3150 0.6682 0.2146; 0.3405 0.4964 0.5155; 0.8419 0.4109 0.2294; 0.6631 0.6843 0.2571", "O": "0.0011 0.0023 0.1878; 0.1620 0.2467 0.1929; 0.9967 0.1646 0.4454; 0.1565 0.4113 0.4455; 0.9979 0.9991 0.6911; 0.1661 0.2500 0.6933; 0.0029 0.1665 0.9394; 0.1655 0.4129 0.9492; 0.0233 0.5145 0.1939; 0.1408 0.7703 0.1816; 0.9999 0.6649 0.4510; 0.1651 0.9178 0.4427; 0.9981 0.4969 0.7026; 0.1678 0.7494 0.6973; 0.9965 0.6675 0.9391; 0.1671 0.9232 0.9350; 0.3281 0.0055 0.1871; 0.5043 0.2410 0.1910; 0.3349 0.1732 0.4402; 0.5209 0.4103 0.4422; 0.3335 0.0031 0.6871; 0.5009 0.2512 0.6918; 0.3325 0.1691 0.9400; 0.5034 0.4106 0.9502; 0.3381 0.4812 0.2002; 0.4918 0.7698 0.1816; 0.3340 0.6737 0.4340; 0.5029 0.9139 0.4397; 0.3322 0.5004 0.7179; 0.4957 0.7494 0.7064; 0.3257 0.6647 0.9804; 0.4983 0.9226 0.9372; 0.6664 0.9924 0.1906; 0.8344 0.2301 0.1876; 0.6726 0.1636 0.4402; 0.8357 0.4149 0.4426; 0.6677 0.0003 0.6874; 0.8339 0.2515 0.6996; 0.6656 0.1633 0.9402; 0.8381 0.4154 0.9727; 0.6565 0.5044 0.1918; 0.8443 0.7567 0.1870; 0.6644 0.6639 0.4650; 0.8339 0.9111 0.4382; 0.6726 0.4989 0.7110; 0.8316 0.7508 0.7025; 0.6650 0.6692 0.9541; 0.8341 0.9201 0.9434"}}, "run_times": ["one phase's search with PET-MAD, and its r²SCAN+rVV10 relaxations in our DFT code, 2 runs (96 atoms): 326 to 426 s each on 8 vCPUs (Intel Xeon).", "r²SCAN+rVV10 relaxations and responses to fields and strains, for 1 phase, in our DFT code (96 atoms): 5,172 s on 16 vCPUs (Intel Xeon).", "the phases relaxed again in r²SCAN, in our DFT code, with steps from PET-MAD (96 atoms): 60 s on 8 vCPUs (Intel Xeon).", "r²SCAN relaxations and responses to fields and strains, for 1 phase, in our DFT code (96 atoms): 9,028 s on 16 vCPUs (Intel Xeon).", "the phases relaxed again in PBEsol, in our DFT code, with steps from PET-MAD (96 atoms): 75 s on 8 vCPUs (Intel Xeon).", "PBEsol relaxations and responses to fields and strains, for 1 phase, in our DFT code (96 atoms): 7,491 s on 16 vCPUs (Intel Xeon).", "the phases relaxed again in LDA, in our DFT code, with steps from PET-MAD (96 atoms): 58 s on 8 vCPUs (Intel Xeon).", "LDA relaxations and responses to fields and strains, for 1 phase, in our DFT code (96 atoms): 2,341 s on 16 vCPUs (AMD EPYC).", "HSE06 relaxations and responses to fields and strains, for 1 phase, in our DFT code (96 atoms): 232 s on one H100."]}